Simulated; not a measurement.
{"formula": "CuMn3O8", "space_group": "R-3m", "property": "magnetic moments under pressure", "method": {"name": "r²SCAN+U (U = 1.7 eV on Mn), from cells of slightly less and more volume with the shape and atoms relaxed, at 0 K", "program": "dft", "known_error": "In our tests of r²SCAN on three strongly magnetic metals, the net moment's fall with pressure was within 12% of the measured one in two of them, but three times too small in YFe₂, and in 29 crystals whose d ln m/d ln V was 1 or more, another meta-GGA found no magnetic order in half, and typically differed by a factor of two in the rest."}, "notes": ["The remaining notes are on the crystal's structure and ground state.", "r²SCAN binds monovalent Cu in oxides too weakly against divalent Cu and the metal, by about 0.1 eV for each Cu atom in our test against measurement. So it makes Cu₂O unstable against CuO and Cu, though the real one is stable.", "r²SCAN+U can choose the wrong magnetic order, or give one to a crystal that really has none."], "caution": "Some of these results are doubtful; see the notes after them.", "structure": {"cell": {"a": 5.687, "c": 14.069}, "sites": [["Cu", "3a", 0, 0, 0], ["Mn", "9d", 0.5, 0, 0.5], ["O", "6c", 0, 0, 0.2357], ["O", "18h", 0.1487, 0.8513, 0.0899]], "relaxed_in": "r²SCAN+U (U = 1.7 eV on Mn)", "starting_structure": "a calculated one from the Alexandria database"}, "values": {"hydrostatic_bulk_modulus_GPa": 102}, "ground_state": {"method": "r²SCAN+U", "program": "dft", "energy_above_hull_meV_per_atom": 141, "magnetic_order": "antiferromagnetic"}, "notes_on_the_results": {"notes": ["With 2% less and more volume (steps of 0.02 in ln V), and the shape and atoms relaxed, in the same magnetic order, the pressure changes by +2.11 and −1.95 GPa, which is a bulk modulus of 102 GPa. Each 1% of volume changes a by 0.30% and c by 0.41%.", "The integral of the spin density's size, which is 0.90 μB per atom, changes by −1.04% when squeezed and by +1.12% when stretched, so d ln m/d ln V is 0.54.", "Its elastic constants didn't settle whether the structure is mechanically stable, and these results are for it with its symmetry kept.", "The remaining notes are on the crystal's structure and ground state.", "Another structure of this formula, one from the Materials Project in space group R-3m too but with its atoms arranged differently, lies 9 meV per atom below the crystal.", "In its magnetic order, a distortion strains the crystal by up to 1.2% and shifts atoms by up to 0.05 Å, which is averaged out in the structure that is given.", "The crystal comes out as a metal with its U, which suits insulators: a U favours moments, and an order of charges or orbitals that would open a gap can be missed."]}, "run_times": {"this_property": ["r²SCAN+U relaxation in a fixed cell, 7 runs (24 atoms, 375 k-points, spin-polarised): from 44 s (1 step) to 4.2 min (5 steps) on 16 vCPUs, summing to 15 min."]}}